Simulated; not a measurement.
{"formula": "Bi4As2Se3", "space_group": "P-3m1", "property": "spin–orbit splittings at the band edges", "method": {"name": "r²SCAN with spin–orbit coupling", "program": "dft", "known_error": "In our tests on 11 semiconductors with no atom heavier than tellurium, r²SCAN's split-off energies were typically 5% under the measured ones (in Carrier and Wei, arXiv:cond-mat/0403409), while its gaps are usually too narrow, and its spin splittings have had only one test against measurement (Sakano et al., arXiv:1205.3005)."}, "notes": ["The bands, and so the gap, were made self-consistent with spin–orbit coupling, with no atom moved.", "The remaining notes are on the crystal's structure and ground state.", "Without spin–orbit coupling, the gap in r²SCAN+rVV10 of a compound of Pb, Bi or Po can be far wider than the real one, as it is in PbTe and Bi₂Te₃.", "With spin–orbit coupling a gap in r²SCAN+rVV10 is usually too narrow, so it needn't be nearer the real one than the gap without."], "structure": {"cell": {"a": 4.174, "c": 16.701}, "sites": [["Bi", "2c", 0, 0, 0.3271], ["Bi", "2d", "1/3", "2/3", 0.1155], ["As", "2d", "1/3", "2/3", 0.7899], ["Se", "1a", 0, 0, 0], ["Se", "2d", "1/3", "2/3", 0.4186]], "relaxed_in": "r²SCAN+rVV10", "starting_structure": "a calculated one from the Alexandria database"}, "values": {"r²SCAN_gap_without_the_coupling_eV": 0.51, "r²SCAN_gap_with_the_coupling_eV": 0.0}, "ground_state": {"method": "r²SCAN+rVV10", "program": "dft", "energy_above_hull_meV_per_atom": 30, "magnetic_order": "none"}, "notes_on_the_results": {"notes": ["With the coupling any gap is under 0.05 eV in this functional, so there are no band edges to tell of."]}, "run_times": {"this_property": ["r²SCAN single point, 2 runs (9 atoms): 5 s (36 k-points) and 11 s (225 k-points) on 4 vCPUs (AMD EPYC).", "r²SCAN single point with band energies (9 atoms, 144 k-points, bands at 95 k-points): 7 s on 16 vCPUs (AMD EPYC).", "r²SCAN single point with band energies (9 atoms, 144 k-points, bands at 35 k-points): 13 s on 4 vCPUs (AMD EPYC).", "r²SCAN+SOC single point with band energies (9 atoms, 98 k-points, with a search for the band edges): 14 min on 16 vCPUs (Intel Xeon).", "Together these used 3.9 vCPU-hours."]}}